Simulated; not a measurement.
{"formula": "CdPdO3", "space_group": "R-3", "property": "relaxed structure and formation energy", "method": {"name": "r²SCAN", "program": "dft", "known_error": "On oxides and halides in our tests, it missed measured formation enthalpies by 0.07 eV per atom and volumes by 1% on average. Its competing phases and elements may have used any of our builds. Put on one zero, their energies agreed within 0.13 meV per atom in nine of ten, but about one magnetic run in fifty ended in another state."}, "notes": ["A learned potential took the relaxation's first steps, and DFT finished it. No distortion of lower symmetry was looked for, except any that an order of spins or orbitals brings, so the crystal may be unstable against one.", "The hull is built from a list of measured and predicted phases of these elements, in the same method. Most of those were relaxed by a learned potential and then loosely by DFT, which in a few left the potential's cell as it was.", "In our tests the cohesive energies of 22 transition metals missed by 0.4 eV per atom on average, and a compound carries its elements' errors in proportion.", "The formation energy is relative to hcp Cd, fcc Pd (ferromagnetic in r²SCAN, unlike the real metal; the moments lower that metal by about 10 meV per Pd atom) and O₂ molecules.", "Our list of phases has no other structure of this formula, so none was compared.", "The gap of an oxide of Zn, Cd, In or tetravalent Sn in r²SCAN is often half the real one."], "structure": {"cell": {"a": 5.322, "c": 14.907}, "sites": [["Cd", "6c", 0, 0, 0.1344], ["Pd", "6c", 0, 0, 0.339], ["O", "18f", 0.0163, 0.3824, 0.9252]], "relaxed_in": "r²SCAN", "before_relaxation": {"source": "a calculated one from the Open Quantum Materials Database", "space_group": "R-3", "cell": {"a": 5.364, "c": 14.85}, "sites": [["Cd", "6c", 0, 0, 0.1333], ["Pd", "6c", 0, 0, 0.3395], ["O", "18f", 0.0159, 0.3841, 0.9239]]}}, "values": {"formation_energy_eV_per_atom": -0.814, "energy_above_hull_meV_per_atom": 42, "cohesive_energy_eV_per_atom": 3.55, "band_gap_eV": 1.28, "gap_is_direct": false, "least_direct_gap_eV": 1.46, "density_g_per_cm3": 7.27, "volume_Å3_per_atom": 12.19, "magnetic_order": "none", "dimensions_of_bonding": 3, "is_polar": false, "nearest_neighbours_Å": {"Pd–O": 2.0, "Cd–O": 2.18}, "neighbours": {"Cd": "6 O (3 at 2.18 and 3 at 2.45 Å) [CdO₆ octahedron, uneven bonds, angles 69 to 105°]", "Pd": "6 O (3 at 2.00 and 3 at 2.03 Å) [PdO₆ octahedron, angles 80 to 96°]", "O": "2 Pd at 2.00 and 2.03 Å and 2 Cd at 2.18 and 2.45 Å"}, "shortest_distances_of_other_pairs_Å": {"Cd–Pd": 3.05, "Pd–Pd": 3.08, "Cd–Cd": 3.22}, "lowest_mixture_of_other_formulas": [{"formula": "Cd2Pd3O8", "space_group": "R-3m", "share_of_atoms": 0.65, "formation_energy_eV_per_atom": -0.786, "structure_is_by_analogy": true}, {"formula": "Cd2PdO4", "space_group": "Pbam", "share_of_atoms": 0.35, "formation_energy_eV_per_atom": -0.984, "structure_is_by_analogy": true}], "energy_above_that_mixture_meV_per_atom": 42}, "notes_on_the_results": {"notes": ["Through its 6 O, Cd shares a face with 1 Pd, edges with 3 Cd, and corners with 9 Pd. Through its 6 O, Pd shares a face with 1 Cd, edges with 3 Pd, and corners with 9 Cd.", "The relaxed crystal is itself among the listed phases, one from OQMD.", "No moments survive from a start with parallel spins.", "The band gap is indirect, from a point near k = (0.38, 0.04, 0.9) to a point near k = (0.59, −0.41, 0.96). The least direct gap lies at a point near k = (0.17, 0.38, 0.98). Here k is in the reciprocal axes of the conventional cell."]}, "run_times": {"relaxation_and_ground_state": ["The learned potential PET-MAD, first guess at the structure, which DFT may not use (10 atoms): 16 s on 4 vCPUs (AMD EPYC).", "r²SCAN single point, 2 runs (10 atoms): 8 s (98 k-points, spin-polarised) and 10 s (7×7×7 k-mesh) on 4 vCPUs (Intel Xeon).", "r²SCAN relaxation (10 atoms, 98 k-points, 5 steps): 9 s on 4 vCPUs (Intel Xeon).", "r²SCAN single point with band energies, 3 runs (10 atoms, 98 k-points): from 7 s (bands at 15 k-points) to 13 s (bands at 92 k-points) on 4 vCPUs (Intel Xeon), summing to 30 s.", "Together these used 4.9 vCPU-minutes."]}}